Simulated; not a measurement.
{"formula": "TlMgInBr6", "space_group": "P312", "property": "refractive index and optical absorption", "method": {"name": "r²SCAN+rVV10 by independent particles, moved to HSE06's gap, without excitons, local fields, phonons or spin–orbit coupling", "program": "dft", "known_error": "In our tests on 54 crystals with direct gaps over 1.2 eV, it missed the refractive index measured below the gap by 3% on average, while Abbe numbers were about a quarter too high, and absorption near the edge was often only half the measured."}, "notes": ["If p, d or f levels of Tl form a band edge, spin–orbit coupling mixes them, which can brighten a weak or forbidden transition, though not one that parity forbids, and can shrink the spread between polarisations.", "The onsets share the error of HSE06's gap. In our tests on 31 oxides and halides of Zn, Cd, Ga, In, Ge, Sn or Sb, HSE06's gap was nearly always narrower than the measured one, by 0.55 eV on average.", "In our tests on five halides of Tl or Pb, HSE06's gap with the coupling was 0.4 to 1.0 eV narrower than the measured one.", "Coordinates of k are in the reciprocal axes of the conventional cell.", "The remaining notes are on the crystal's structure and ground state.", "Without spin–orbit coupling, the gap in r²SCAN+rVV10 of a halide of Tl or Pb is typically about 10% too narrow.", "With spin–orbit coupling a gap in r²SCAN+rVV10 is usually too narrow, so it needn't be nearer the real one than the gap without."], "caution": "Some of these results are doubtful; see the notes after them.", "structure": {"cell": {"a": 6.919, "c": 7.099}, "sites": [["Tl", "1a", 0, 0, 0], ["Mg", "1d", "1/3", "2/3", 0.5], ["In", "1f", "2/3", "1/3", 0.5], ["Br", "6l", 0.0018, 0.3717, 0.7182]], "relaxed_in": "r²SCAN+rVV10", "starting_structure": "a calculated one from the Alexandria database"}, "values": {"refractive_index_at_long_wavelengths": 1.95, "electronic_permittivity": 3.8, "refractive_index_at_589_nm": 2.02, "birefringence_at_long_wavelengths": 0.003, "birefringence_at_589_nm": 0.004, "abbe_number": 18, "onset_of_direct_absorption_at_1_per_μm_eV": 3.4, "onset_above_band_gap_eV": 0.17, "onset_of_direct_absorption_at_10_per_μm_eV": 4.22, "direct_absorption_at_589_nm_per_μm": 0, "efficiency_of_an_ideal_solar_cell_0.5_μm_thick_by_direct_absorption_percent": 1.8}, "ground_state": {"method": "r²SCAN+rVV10", "program": "dft", "energy_above_hull_meV_per_atom": 30, "magnetic_order": "none"}, "notes_on_the_results": {"notes": ["Every transition is moved up by 0.51 eV, which makes the least direct gap 3.28 eV, as in HSE06. The band gap in HSE06 is 3.22 eV, and without phonons nothing is absorbed between the two.", "The transition across r²SCAN+rVV10's least direct gap, at a point near k = (0.67, −0.33, 0.22), is weak: its Kane energy 2|p|²/m is 0.27 eV, as a mean over polarisations (0.40 across c and 0.00 along c). The first transition at that point whose mean Kane energy is 1 eV or more lies 1.29 eV higher.", "Some polarisation reaches 1 per μm at 3.35 eV, and at 3.52 eV all of them do, a spread of 0.17 eV. By axis, it is first reached at 3.35 eV across c and 3.52 eV along c.", "Up to 10 eV, the mean ε₂, smoothed by 0.1 eV, has 5 peaks, of which the lowest in energy and the most prominent are 0.95 at 3.8 eV, 1.9 at 4.4 eV, 7.3 at 6.5 eV and 4.9 at 8.8 eV.", "Spin–orbit coupling, which is left out, narrows the least direct gap by 0.13 eV, and may move the onsets by as much."]}, "run_times": {"this_property": ["HSE06 single point with band energies (9 atoms, 4×4×4 k-mesh, bands at 3 k-points): 61 s on 16 vCPUs (Intel Xeon).", "r²SCAN+rVV10 single point with independent-particle optics (9 atoms, 4×4×4 k-mesh, 91 bands, k·p interpolation between the k-points): 58 s on 4 vCPUs (Intel Xeon).", "r²SCAN+rVV10 single point with independent-particle optics (9 atoms, 4×4×4 k-mesh, 1 k-point for the optics, 22 empty bands): 35 s on 4 vCPUs (Intel Xeon).", "Together these used 22 vCPU-minutes."]}}